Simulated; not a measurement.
{"formula": "C13H13ClO5", "space_group": "C2", "property": "orbital make-up of the electronic states", "method": {"name": "r²SCAN+rVV10, with Löwdin's projections of the states", "program": "our DFT code", "known_error": "In our tests on 61 crystals, our DFT code and VASP agreed within 0.05 eV on a centre and 1 point on a share nine times in ten, but another choice of orbitals often changes a share by 10 to 60% of itself, and typically moves a centre by 0.1 eV, or by 0.3 for an early metal's d and 0.7 for a metal's p."}, "notes": ["Our DFT code projects the states on free atoms' orbitals, made orthogonal by Löwdin's method, and our own script averages over energy, so counts and shares are approximate.", "A shell's centre is the mean energy of the middle 80% of its filled states, over all its element's atoms, and its marks are the means around their 10% and 90% points. Its count includes its share of the bonds, so a formally empty shell has one too.", "What a shell has below the lowest energy that is counted, as in the 2s bands of N, O and F, is left out, so its count can be short.", "Energies are from the valence-band top, and states are counted down to −12 eV. A shell may have gaps between its marks, so its centre is a mean and needn't be a level. Weight in a distant band can pull a mark far out, and the centre too.", "The shares of the highest filled and the lowest empty state are means over any states that are degenerate with them. Those within 0.3 eV can differ, since a flatter band nearby can outweigh that state.", "The rest of the states lies in shells that aren't named, such as most elements' outer s, or in no orbital, as between the atoms.", "The remaining notes are on the crystal's structure and ground state.", "In a crystal of molecules, the gap in r²SCAN+rVV10 was typically 35 to 45% narrower than by G₀W₀ in our tests."], "values": {"filled_shells": {"C 2p": {"electrons_per_atom": 2.6, "centre_eV": -5.35, "lower_mark_eV": -9.3, "upper_mark_eV": -1.3}, "H 1s": {"electrons_per_atom": 0.6, "centre_eV": -5.72, "lower_mark_eV": -9.8, "upper_mark_eV": -2.7}, "O 2p": {"electrons_per_atom": 4.5, "centre_eV": -4.57, "lower_mark_eV": -8.8, "upper_mark_eV": -1.2}, "Cl 3p": {"electrons_per_atom": 5.2, "centre_eV": -2.88, "lower_mark_eV": -6.0, "upper_mark_eV": -1.9}}, "shares_within_0.3_eV_of_the_valence_band_top_percent": {"C 2p": 78, "O 2p": 19, "H 1s": 1, "the rest": 1}, "shares_within_0.3_eV_of_the_conduction_band_bottom_percent": {"C 2p": 71, "O 2p": 24, "H 1s": 1, "the rest": 4}, "shares_of_the_highest_filled_state_percent": {"C 2p": 74, "O 2p": 23, "H 1s": 2, "the rest": 1}, "shares_of_the_lowest_empty_state_percent": {"C 2p": 69, "O 2p": 26, "H 1s": 1, "the rest": 3}}, "structure": {"cell": {"a": 21.778, "b": 9.103, "c": 6.434, "beta": 107.07}, "sites": [["C", "4c", -0.0005, 0, 0.2462], ["C", "4c", 0.0114, 0.268, 0.7602], ["C", "4c", 0.02, 0.4079, 0.2791], ["C", "4c", 0.0282, 0.1412, 0.2756], ["C", "4c", 0.0669, 0.9857, 0.8129], ["C", "4c", 0.0776, 0.2528, 0.8236], ["C", "4c", 0.0842, 0.4158, 0.3568], ["C", "4c", 0.0961, 0.1558, 0.3419], ["C", "4c", 0.1049, 0.1123, 0.8469], ["C", "4c", 0.1233, 0.5496, 0.4303], ["C", "4c", 0.1749, 0.5758, 0.3187], ["C", "4c", 0.2005, 0.9699, 0.9331], ["C", "4c", 0.2182, 0.7051, 0.4176], ["H", "4c", 0.0079, 0.5083, 0.7453], ["H", "4c", 0.0805, 0.912, 0.3119], ["H", "4c", 0.0872, 0.8766, 0.8338], ["H", "4c", 0.0915, 0.6446, 0.4093], ["H", "4c", 0.1088, 0.3479, 0.8535], ["H", "4c", 0.149, 0.5389, 0.6041], ["H", "4c", 0.1866, 0.9061, 0.0556], ["H", "4c", 0.1887, 0.9085, 0.7805], ["H", "4c", 0.189, 0.8049, 0.3994], ["H", "4c", 0.2031, 0.4763, 0.32], ["H", "4c", 0.2119, 0.1321, 0.343], ["H", "4c", 0.2516, 0.9936, 0.9896], ["H", "4c", 0.2541, 0.721, 0.3305], ["O", "4c", 0.0355, 0.8783, 0.2766], ["O", "4c", 0.1219, 0.2923, 0.3853], ["O", "4c", 0.1354, 0.0534, 0.3667], ["O", "4c", 0.1693, 0.1098, 0.9034], ["O", "4c", 0.2471, 0.6809, 0.6415], ["Cl", "4c", 0.137, 0.6168, 0.0328]], "relaxed_in": "r²SCAN+rVV10", "starting_structure": "a measured one from the Crystallography Open Database"}, "ground_state": {"method": "r²SCAN+rVV10", "program": "our DFT code", "energy_above_hull_meV_per_atom": 221, "magnetic_order": "none"}, "run_times": {"this_property": ["Our DFT code, r²SCAN+rVV10 single point with density of states (64 atoms, 36 k-points, 441-point k-mesh for the density of states): 3.6 min on 16 vCPUs (AMD EPYC)."]}}